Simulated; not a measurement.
{"molecule": "YCl2(NiPr2)", "what": "The cross section and rate for the ionisation of dichloro(diisopropylamido)yttrium by electrons, with its polarisability, in the gas", "formula": "C6H14Cl2NY", "ligands": {"NiPr2": "diisopropylamido"}, "about": "Each species is calculated as one molecule in vacuum, in its lowest form found. Molecules are chosen to fill series, and some have never been made.", "note": "YCl2(NiPr2) has 2 further Y–C contacts at a bonding distance (2.89 Å).", "series": ["The ions of MCl2(NiPr2), in the gas", "The ions of YCl2X, in the gas"], "method": {"structure": "The lowest form found of the neutral, a singlet, from starts that the learned potential OrbMol-v2 proposed. It was relaxed in ωB97X-D3(BJ), in PySCF.", "cross_section": "The binary-encounter-Bethe (BEB) model of Kim and Rudd (Phys. Rev. A 50, 3954), a formula with no fitted constant, on the binding and kinetic energies of Hartree–Fock orbitals from PySCF 2.15.1. Those are in def2-TZVP. The level with the largest share (99%) of the orbital that ωB97X-D3(BJ)'s ion lacks is moved to ωB97M-V's vertical ionisation energy, as is any that lies above that, and the others keep Hartree–Fock's energies, which are often too deep. The rates depend strongly on those levels, so they're rougher than the peak. It's the total over all the ions that a collision gives, but leaves out excitation followed by autoionisation. Orbitals of like energies are listed together. Atoms beyond Ne have that basis uncontracted, and SBKJC core potentials, after Huo and Kim (Chem. Phys. Lett. 319, 576). Ionisation from those cores is left out.", "on_G₀W₀'s_levels": "The same sum, on ωB97X-D3(BJ)'s orbitals in that basis, with their binding energies from PySCF's G₀W₀ (density-fitted, by analytic continuation), and with no level moved. Each estimates a band of the photoelectron spectrum, without spin–orbit coupling, though beyond about 20 eV a real band often breaks up into satellites. Levels that DFT puts deeper than 40 eV only keep DFT's energies, and are marked so. A level's make-up is Löwdin's, in the free atoms' orbitals.", "dipole_and_polarisability": "ωB97M-V without its VV10 term, in PySCF, with all electrons in x2c-TZVPPall and diffuse functions. The polarisability is the electronic part alone, from the dipole in small static fields."}, "checks_against_measurements": ["On 1 measured peak cross section of a transition metal's compound, BEB on Hartree–Fock's levels is off by 0.30 Å² (2.0%), but that is too few to judge. BEB on G₀W₀'s levels is off by 9.7%.", "The rates, and the cross sections away from the peak, aren't checked.", "On 23 measured first photoelectron bands of transition metals' compounds (mostly closed shells), G₀W₀ is off by a mean of 0.25 eV (2.6%) and at most 0.7 eV, which passes the limit of 5% that was set beforehand. Their deeper levels aren't checked.", "On 16 measured polarisabilities (of hydrides, halides, three metallocenes and OsO4), ωB97M-V is off by a mean of 0.31 Å³ (3.6%), which passes the limit of 6% that was set beforehand, as do its trends. It had no case like this one, so this counts as unchecked."], "vertical_ionisation_energy_eV": {"ωB97M-V": 7.97, "PBE0-D3(BJ)": 7.8, "r²SCAN-D4": 7.71, "B2GP-PLYP-D3(BJ)": 7.99}, "Hartree–Fock_orbitals_[binding_eV,kinetic_eV,electrons]": [[9.3, 40.8, 2, "moved to the ionisation energy"], [11.4, 39.8, 2], [11.8, 22.2, 6], [12.0, 26.1, 2], [12.4, 24.7, 2], [12.9, 23.7, 2], [13.2, 38.7, 2], [13.5, 31.5, 2], [14.1, 30.5, 4], [14.4, 33.6, 2], [15.4, 27.8, 6], [16.0, 27.7, 2], [16.7, 29.0, 2], [17.4, 26.7, 4], [18.6, 26.3, 2], [20.6, 35.5, 2], [22.6, 36.2, 2], [26.0, 35.3, 4], [26.9, 40.2, 2], [27.8, 16.0, 4], [29.5, 35.9, 2], [32.3, 43.2, 2], [36.4, 35.4, 6], [61.3, 24.3, 2], [306.2, 435.9, 12], [422.0, 601.8, 2]], "BEB_cross_section_Å²": {"8 eV": 0.00541, "10 eV": 0.4, "12 eV": 0.888, "15 eV": 3.63, "20 eV": 9.68, "30 eV": 18.4, "50 eV": 25.8, "70 eV": 27.5, "100 eV": 26.7, "200 eV": 21.1, "500 eV": 12.3, "1000 eV": 7.47}, "its_peak": {"eV": 74, "Å²": 27.5}, "BEB_rate_coefficient_for_Maxwellian_electrons_m³_per_s": {"kT = 2 eV": {"value": 7.1e-16, "with_the_methods'_highest_and_lowest_ionisation_energies": [7.1e-16, 7.9e-16]}, "kT = 3 eV": {"value": 5.4e-15, "with_the_methods'_highest_and_lowest_ionisation_energies": [5.4e-15, 5.7e-15]}, "kT = 5 eV": {"value": 3.5e-14, "with_the_methods'_highest_and_lowest_ionisation_energies": [3.5e-14, 3.6e-14]}, "kT = 10 eV": {"value": 1.9e-13, "with_the_methods'_highest_and_lowest_ionisation_energies": [1.9e-13, 1.9e-13]}}, "on_G₀W₀'s_levels": {"G₀W₀_levels_[binding_eV,kinetic_eV,electrons,make-up]": [[8.3, 41.6, 2, "66% N 2p"], [10.3, 41.6, 2, "37% N 2p, 26% Cl 3p"], [11.0, 22.6, 4, "96% Cl 3p"], [11.1, 22.2, 2, "88% Cl 3p"], [11.2, 26.0, 2, "69% Cl 3p"], [11.5, 24.9, 2, "86% Cl 3p"], [12.0, 23.9, 2, "85% Cl 3p"], [12.3, 39.3, 2, "66% C 2p"], [12.7, 32.2, 2, "59% C 2p, 34% H 1s"], [13.2, 31.1, 4, "55% C 2p, 36% H 1s"], [13.4, 34.4, 2, "59% C 2p, 27% H 1s"], [14.4, 28.6, 6, "62% C 2p, 33% H 1s"], [15.0, 28.8, 2, "56% C 2p, 35% H 1s"], [15.4, 29.5, 2, "62% C 2p, 23% H 1s"], [16.2, 27.2, 4, "64% C 2p, 24% H 1s"], [17.0, 26.8, 2, "60% C 2p, 20% H 1s"], [18.5, 35.8, 2, "42% C 2p, 27% H 1s"], [20.2, 37.3, 2, "32% C 2s, 28% H 1s"], [22.9, 36.5, 4, "46% C 2s, 32% H 1s"], [23.2, 15.9, 4, "90% Cl 3s"], [23.5, 40.6, 2, "37% C 2s, 25% H 1s"], [25.6, 36.7, 2, "59% C 2s, 20% H 1s"], [27.5, 43.8, 2, "39% C 2s, 27% N 2s"], [32.8, 35.4, 6, "95% Y 4p"], [54.3, 24.5, 2, "98% Y 4s", "DFT's"], [280.2, 435.5, 12, "99% C 1s", "DFT's"], [391.1, 601.3, 2, "100% N 1s", "DFT's"]], "BEB_cross_section_Å²": {"10 eV": 0.31, "12 eV": 1.36, "15 eV": 5.02, "20 eV": 12.1, "30 eV": 21.9, "50 eV": 29.7, "70 eV": 31.2, "100 eV": 30.0, "200 eV": 23.5, "500 eV": 13.6, "1000 eV": 8.19}, "its_peak": {"eV": 71, "Å²": 31.2}, "BEB_rate_coefficient_for_Maxwellian_electrons_m³_per_s": {"kT = 2 eV": 8.7e-16, "kT = 3 eV": 6.9e-15, "kT = 5 eV": 4.4e-14, "kT = 10 eV": 2.2e-13}, "agreement": "Its first level, at 8.27 eV, is 4% above ωB97M-V's vertical ionisation energy. Its peak is 13% above that on Hartree–Fock's levels, and its rate at kT = 3 eV is 27% above theirs."}, "in_ωB97M-V": {"dipole_moment_D": 4.3, "mean_polarisability_Å³": 22.0}, "atoms_in_ωB97X-D3(BJ)_Å": "Y 0.000 0.000 0.000; Cl -0.493 2.379 -0.500; Cl 2.090 -0.919 0.967; C -0.367 -1.407 -2.501; C -1.567 -1.995 -1.743; C -2.876 -1.728 -2.489; N -1.518 -1.393 -0.428; C -2.473 -1.728 0.606; C -2.471 -3.211 0.982; C -2.088 -0.853 1.809; H -0.269 -1.794 -3.525; H 0.588 -1.655 -1.994; H -0.476 -0.306 -2.608; H -1.415 -3.093 -1.688; H -2.860 -2.173 -3.497; H -3.732 -2.159 -1.948; H -3.046 -0.642 -2.583; H -3.503 -1.445 0.309; H -3.184 -3.418 1.797; H -1.463 -3.521 1.305; H -2.759 -3.836 0.122; H -2.751 -0.991 2.675; H -2.148 0.226 1.554; H -1.070 -1.111 2.170", "run_times": ["ωB97X-D3(BJ) relaxations of a neutral species, with its vibrations, and its single points in four functionals and with spin–orbit coupling, and its ions at that structure, its Hartree–Fock orbitals and its dipole in small fields, in PySCF (24 atoms): 1,345 s on 16 vCPUs (AMD EPYC).", "ωB97X-D3(BJ) single points of a neutral and its cation, with the neutral's Hartree–Fock orbitals and G0W0 levels, in PySCF (24 atoms): 453 s on 16 vCPUs (Intel Xeon)."]}